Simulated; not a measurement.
{"fragment": "Al(CH3)2ClI", "formula": "AlC2H6ClI", "face": "D0₂₃-ZrAl₃(110)", "about": "Part of a network of reactions for the thermal atomic layer deposition of ZrAl3 on itself. The slab was cut from the crystal at rev-vdW-DF2's lattice (a = 4.007, c = 17.296 Å), and is 8.6 Å thick, with its lowest 57% of atoms held and Al outermost. In rev-vdW-DF2 it had the lowest surface energy of 26 endings of 5 low-index faces that aren't polar, each in its smallest cell, at chemical potentials midway between those of the film's equilibria with its two neighbouring solids. In rev-vdW-DF2's tests of this slab with Cl, CO and an adatom, a finer k-mesh than the energies' moved an energy of adsorption by up to 0.03 eV (1.9%), a wider cell (where the site was the same) by 0.01 eV (0.7%), and more held layers by 0.05 eV (3.6%), where the percentages are of those energies' mean size. The film is taken to be this form of the crystal, though it may grow in another, or be amorphous.", "method": "Plane-wave PAW DFT. rev-vdW-DF2 made the structures and vibrations, from starts that learned potentials proposed, and r²SCAN+rVV10, optB88-vdW and RPBE are single points on those structures. optB88-vdW is close kin to rev-vdW-DF2, so their agreement shows little, and RPBE has no dispersion, so it binds large fragments too weakly. A star marks what is adsorbed. Each fragment is alone in its cell on a clean face, where a film that grows is crowded and rough. Energies are electronic, with no zero-point energy unless they say so. The slab is Al66Zr18, with its lowest 48 atoms held, in a cell of 1.47 nm² by 27.5 Å, with a dipole correction. Its k-mesh is 2×2 shifted for structures and 3×3 shifted for energies, which are extrapolated from a Gaussian smearing of 0.2 eV. Each energy had a search for lower electronic states. rev-vdW-DF2's also tested for a magnet, and the other methods have spin only where it found one. Free molecules and solids were relaxed in rev-vdW-DF2 too, in cells and meshes of their own, and each method has one cutoff for them and the slab. Atoms count as bonded within 1.22 times the sum of their covalent radii plus 0.1 Å, and hollows of different stacking aren't told apart. Wavenumbers are with the slab held still, so by the reduced mass the stretch of a bond to one of its atoms is too low, by up to about half where that atom is much the lighter.", "search": "The learned potential PET-MAD relaxed 112 starts, which were made by docking it at random sites. It then tried 96 changes to the lowest. Another learned potential relaxed 144 more starts. DFT relaxed 5 of the proposed structures.", "known_errors": ["Against 9 binding energies of H, O and small molecules on Ru, Rh and Ir, derived from measurements, the mean absolute error was 0.33 eV (29% of the mean size) in rev-vdW-DF2, 0.49 (43%) in r²SCAN+rVV10, 0.33 (29%) in optB88-vdW and 0.29 (25%) in RPBE. In rev-vdW-DF2, all of them were too strong. RPBE's error is mostly that of NH₃ and two alkanes, which it binds too weakly or not at all. In rev-vdW-DF2, 7 differences between them of over 0.2 eV (0.61 on average) were 25% off, and 100% had the right sign. So rev-vdW-DF2 missed our pass mark (0.2 eV and 25%, with differences under 50% off and 85% right in sign). Trends between faces are barely tested. No measured case had a halogen, a precursor or a large ligand, or was on Mo or a compound.", "In all 26 whole reactions that were checked against tabulated enthalpies (of metal halides, carbonyls and RuO₄), all four methods put the way from the gaseous precursor to the film too far uphill, by a mean 1.6 to 1.9 eV a molecule (47% to 57% of the mean size). Their spread doesn't show this error, and how it's shared among the steps is unknown.", "A random 75 early fragments were searched again, about three times as hard and from another seed. In rev-vdW-DF2 that found a state over 0.1 eV lower (3% of a mean formation energy) in 6 of them, by at most 0.8 eV. The larger ones among them had had about 50 to 65 starts on PET-MAD, where later ones have 112."], "first_starts_that_became_something_else_on_PET-MAD": {"Al(CH3)2Cl* + I*": 46, "Al(CH3)2I* + Cl*": 6, "Al(CH3)2* + Cl* + I*": 3, "Al(CH3)ClI* + CH3*": 3, "others": 1}, "formation_energy_eV": {"reaction": "Al(solid) + 2 CH4(g) + HCl(g) + HI(g) → Al(CH3)2ClI* + 2 H2(g)", "rev-vdW-DF2": -2.71, "r²SCAN+rVV10": -2.79, "optB88-vdW": -3.08, "RPBE": -1.65, "range": "1.43 eV, 56% of their mean size (0.37 eV without RPBE)", "signs": "agree"}, "in_rev-vdW-DF2": {"bonded": "Cl to 1 Al; I to 1 Al", "bonds_to_the_slab_Å": {"Cl10–Al(s)": [2.41], "I11–Al(s)": [2.79]}, "own_bonds_Å": {"Al1–C2": 1.95, "Al1–C6": 1.95, "Al1–Cl10": 2.31, "Al1–I11": 2.73}, "bader_charge_e": -0.86, "bader_charges_e": {"Al1": 2.24, "C2": -0.72, "C6": -0.73, "Cl10": -0.88, "I11": -0.74}, "work_function_eV": {"clean": 4.21, "with_it": 4.33}, "largest_move_of_a_slab_atom_Å": 0.11, "poses_and_their_eV_above_it_on_the_structures_mesh": [["Cl to 1 Al; I to 1 Al", 0.0], ["Cl to 1 Al; I to 1 Al", 0.06], ["Cl to 1 Al; I to 2 Al", 0.07], ["Cl to 1 Al; I to 1 Al", 0.12]], "structure_Å": "Al1 0.00 0.00 3.77; C2 0.39 -0.66 5.57; H3 1.21 -1.39 5.57; H4 0.68 0.17 6.24; H5 -0.50 -1.14 6.01; C6 -1.37 1.29 3.26; H7 -1.31 1.53 2.18; H8 -2.38 0.90 3.46; H9 -1.26 2.24 3.81; Cl10 -0.25 -1.88 2.45; I11 2.38 0.89 2.78; Al(s) -0.10 -1.47 0.08; Al(s) 1.87 0.54 0.06"}, "run_times": ["a search for a fragment's poses with the learned potential PET-MAD (95 atoms): 626 s on 16 vCPUs (Intel Xeon).", "relaxations with a learned potential, and not DFT (95 atoms): 28 s on one shared H100.", "rev-vdW-DF2 relaxation of a slab, 6 runs (84 to 95 atoms): 34 to 775 s each on 16 vCPUs (AMD EPYC, Intel Xeon).", "rev-vdW-DF2 single point on a slab, with a search for lower electronic states, 4 runs (84 to 95 atoms): 20 to 383 s each on 16 vCPUs (AMD EPYC).", "r²SCAN+rVV10 single point on a slab, with a search for lower electronic states, 2 runs (84 to 95 atoms): 112 to 281 s each on 16 vCPUs (AMD EPYC, Intel Xeon).", "optB88-vdW single point on a slab, with a search for lower electronic states, 2 runs (84 to 95 atoms): 71 to 81 s each on 16 vCPUs (AMD EPYC, Intel Xeon).", "RPBE single point on a slab, with a search for lower electronic states, 2 runs (84 to 95 atoms): 30 to 52 s each on 16 vCPUs (AMD EPYC).", "rev-vdW-DF2 force constants of an adsorbate by finite differences in the DFT code, 2 runs (95 atoms): 792 to 1,341 s each on 16 vCPUs (Intel Xeon)."]}